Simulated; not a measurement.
{"formula": "SrAu2InAl", "space_group": "I-4m2", "property": "plasma frequency and Fermi velocity", "method": {"name": "r²SCAN", "program": "The DFT code and BoltzTraP2 26.3.1", "known_error": "In our tests on 28 metals, its plasma frequencies missed the measured ones by 13% in the median and were mostly too high, most of all in the magnets Fe and FeSn, at 1.7 and 2.6 times the measured."}, "notes": ["BoltzTraP2 interpolated the bands from 444 irreducible k-points. The sums over the Fermi surface are at 300 K, without spin–orbit coupling. The plasma frequency is Drude's, unscreened. All electrons are taken to have one mean free path λ, which isn't calculated. Correlations that make electrons heavier are left out."], "values": {"plasma_frequency_eV": 5.88, "rms_fermi_velocity_1e5_m_per_s": 7.85, "resistivity_times_mean_free_path_1e-16_ohm_m2": 11.9, "lowest_plasma_frequency_eV": 4.94, "highest_plasma_frequency_eV": 6.29, "resistivity_times_mean_free_path_along_best_axis_1e-16_ohm_m2": 10.3, "resistivity_times_mean_free_path_along_worst_axis_1e-16_ohm_m2": 17.3}, "structure": {"cell": {"a": 4.435, "c": 11.804}, "sites": [["Sr", "2a", 0, 0, 0], ["Au", "4e", 0, 0, 0.3819], ["In", "2c", 0, 0.5, 0.25], ["Al", "2d", 0, 0.5, 0.75]], "relaxed_in": "r²SCAN", "starting_structure": "a calculated one from the Alexandria database"}, "ground_state": {"method": "r²SCAN", "program": "dft", "energy_above_hull_meV_per_atom": 63, "magnetic_order": "none"}, "notes_on_the_results": {"notes": ["The plasma frequency is 6.29 eV in the ab plane and 4.94 along c, with a root mean square of 5.88. On their own k-mesh, these sums have 0.50 states per eV and atom at the Fermi level.", "The resistivity times λ is 10.3 × 10⁻¹⁶ Ω m² in the ab plane and 17.3 along c, with a harmonic mean of 11.9.", "The remaining notes are on the crystal's structure and ground state.", "The crystal lies 63 meV per atom above another structure of this formula, one from OQMD in space group P4/nmm."]}, "run_times": {"this_property": ["r²SCAN single point with band energies, 4 runs (5 atoms, 400 k-points): from 9 s (bands at 87 k-points) to 74 s (bands at 320 k-points) on 4 vCPUs, summing to 2.3 min.", "r²SCAN single point with band energies (5 atoms, 400 k-points, bands at 444 k-points): 6 s on 16 vCPUs (AMD EPYC).", "BoltzTraP2, band interpolation and Boltzmann transport, 3 runs (5 atoms, 5 bands): from 8 s (87 irreducible k-points) to 12 s (444 irreducible k-points) on 4 vCPUs (AMD EPYC), summing to 29 s.", "Together these used 13 vCPU-minutes."]}}